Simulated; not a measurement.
{"formula": "Ba3Er2P4S16", "space_group": "Pbcn", "property": "cell", "units": {"volume": "Å³ per atom", "a": "Å", "b": "Å", "c": "Å"}, "notes": ["A calculated cell leaves out zero-point and thermal expansion, unless its method names them.", "The starting structure is a measured one from the Crystallography Open Database, with 100 atoms in the primitive cell.", "Our PAW files hold the 4f electrons of Er in the core, as those of a trivalent ion, so its 4f moments and levels are left out unless a method treats that shell by name.", "A method without structure_from relaxed the crystal itself. Its time sums all of its runs on this crystal, with any search of magnetic orders. A method with structure_from starts from that ground state, whose runs its time leaves out, and so does one with relaxed_again_from, which then relaxes the crystal by its own method. Runs on elements and free atoms, which many crystals share, are mostly left out too. Machines differ, so like runs' times can differ severalfold. K-points are counted before symmetry."], "calculated": {"the local density approximation": [{"method": "LDA", "program": "our DFT code", "values": {"volume": 22.92, "a": 18.595, "b": 10.02, "c": 12.302}, "vCPU_hours": 9.3, "longest_run": "Our DFT code, LDA single point with band energies (100 atoms, 4 k-points, bands at 37 k-points): 13 min on 16 vCPUs (Intel Xeon)"}], "GGAs": [{"method": "AM05", "program": "VASP 6.6.1", "values": {"volume": 24.69, "a": 19.112, "b": 10.28, "c": 12.568}}, {"method": "BLYP", "program": "our DFT code", "values": {"volume": 27.71, "a": 19.958, "b": 10.662, "c": 13.024}, "vCPU_hours": 12, "longest_run": "Our DFT code, BLYP relaxation (100 atoms, 4 k-points, 11 steps): 23 min on 16 vCPUs (Intel Xeon)"}, {"method": "PBE", "program": "VASP 6.6.1", "values": {"volume": 25.69, "a": 19.385, "b": 10.406, "c": 12.734}}, {"method": "PBE", "program": "our DFT code", "values": {"volume": 25.69, "a": 19.385, "b": 10.408, "c": 12.736}, "vCPU_hours": 13, "longest_run": "Our DFT code, PBE single point with band energies (100 atoms, 4 k-points, bands at 36 k-points): 18 min on 16 vCPUs (Intel Xeon)"}, {"method": "PBEsol", "program": "our DFT code", "values": {"volume": 23.94, "a": 18.883, "b": 10.169, "c": 12.469}, "vCPU_hours": 10, "longest_run": "Our DFT code, PBEsol single point with band energies (100 atoms, 4 k-points, bands at 37 k-points): 17 min on 16 vCPUs (AMD EPYC)"}, {"method": "PBEsol", "program": "VASP 6.6.1", "values": {"volume": 23.96, "a": 18.886, "b": 10.172, "c": 12.47}}, {"method": "revPBE", "program": "our DFT code", "values": {"volume": 27.1, "a": 19.794, "b": 10.586, "c": 12.931}, "vCPU_hours": 17, "longest_run": "Our DFT code, revPBE relaxation (100 atoms, 4 k-points, 10 steps): 22 min on 16 vCPUs (Intel Xeon)"}, {"method": "RPBE", "program": "our DFT code", "values": {"volume": 27.59, "a": 19.952, "b": 10.638, "c": 12.999}, "vCPU_hours": 10.0, "longest_run": "Our DFT code, RPBE relaxation (100 atoms, 4 k-points, 10 steps): 13 min on 16 vCPUs (Intel Xeon)"}], "GGAs with dispersion forces": [{"method": "BEEF-vdW", "program": "VASP 6.6.1", "values": {"volume": 26.0, "a": 19.482, "b": 10.433, "c": 12.793}}, {"method": "optB86b-vdW", "program": "VASP 6.6.1", "values": {"volume": 24.32, "a": 19.001, "b": 10.2, "c": 12.548}}, {"method": "optB88-vdW", "program": "VASP 6.6.1", "values": {"volume": 24.73, "a": 19.113, "b": 10.257, "c": 12.614}}, {"method": "PBE+D3", "program": "our DFT code", "values": {"volume": 24.05, "a": 18.931, "b": 10.171, "c": 12.491}, "vCPU_hours": 11, "longest_run": "Our DFT code, PBE+D3 single point with band energies (100 atoms, 4 k-points, bands at 37 k-points): 24 min on 16 vCPUs (Intel Xeon)"}, {"method": "rev-vdW-DF2", "program": "VASP 6.6.1", "values": {"volume": 24.38, "a": 19.02, "b": 10.211, "c": 12.555}}, {"method": "revPBE+D3", "program": "our DFT code", "values": {"volume": 23.66, "a": 18.818, "b": 10.115, "c": 12.431}, "vCPU_hours": 12, "longest_run": "Our DFT code, revPBE+D3 relaxation (100 atoms, 4 k-points, 10 steps): 18 min on 16 vCPUs (Intel Xeon)"}, {"method": "rVV10", "program": "VASP 6.6.1", "values": {"volume": 24.99, "a": 19.196, "b": 10.284, "c": 12.66}}, {"method": "vdW-DF-cx", "program": "VASP 6.6.1", "values": {"volume": 23.98, "a": 18.9, "b": 10.157, "c": 12.491}}, {"method": "vdW-DF2", "program": "VASP 6.6.1", "values": {"volume": 26.87, "a": 19.694, "b": 10.536, "c": 12.947}}, {"method": "vdW-DF3-opt2", "program": "VASP 6.6.1", "values": {"volume": 24.17, "a": 18.959, "b": 10.181, "c": 12.522}}], "meta-GGAs": [{"method": "LAK", "program": "VASP 6.6.1", "values": {"volume": 25.75, "a": 19.431, "b": 10.394, "c": 12.75}}, {"method": "MS2", "program": "VASP 6.6.1", "values": {"volume": 25.12, "a": 19.228, "b": 10.327, "c": 12.652}}, {"method": "revTPSS", "program": "VASP 6.6.1", "values": {"volume": 25.0, "a": 19.175, "b": 10.318, "c": 12.638}}, {"method": "r²SCAN", "program": "our DFT code", "values": {"volume": 25.16, "a": 19.251, "b": 10.324, "c": 12.657}, "vCPU_hours": 3.1, "longest_run": "Our DFT code, r²SCAN single point (100 atoms, 18 k-points): 3.1 min on 16 vCPUs (AMD EPYC)"}, {"method": "r²SCAN", "program": "VASP 6.6.1", "values": {"volume": 25.13, "a": 19.248, "b": 10.315, "c": 12.658}}, {"method": "r²SCAN+D3", "program": "our DFT code", "values": {"volume": 24.46, "a": 19.066, "b": 10.22, "c": 12.553}, "vCPU_hours": 4.2, "longest_run": "Our DFT code, r²SCAN+D3 single point with band energies (100 atoms, 4 k-points, bands at 36 k-points): 5.0 min on 16 vCPUs (Intel Xeon)"}, {"method": "r²SCAN+D4", "program": "our DFT code", "values": {"volume": 24.64, "a": 19.112, "b": 10.247, "c": 12.583}, "vCPU_hours": 5.1, "longest_run": "Our DFT code, r²SCAN+D4 single point (100 atoms, 4 k-points, spin-polarised): 9.1 min on 16 vCPUs (Intel Xeon)"}, {"method": "r²SCAN+rVV10", "program": "our DFT code", "values": {"volume": 24.48, "a": 19.067, "b": 10.221, "c": 12.559}, "vCPU_hours": 7.2, "longest_run": "Our DFT code, r²SCAN+rVV10 single point with band energies (100 atoms, 4 k-points, bands at 36 k-points): 15 min on 16 vCPUs (Intel Xeon)"}, {"method": "SCAN", "program": "VASP 6.6.1", "values": {"volume": 24.94, "a": 19.219, "b": 10.287, "c": 12.617}}], "hybrid functionals": [{"method": "B3LYP", "program": "our DFT code", "values": {"volume": 26.95, "a": 19.751, "b": 10.566, "c": 12.917}, "vCPU_hours": 176, "longest_run": "Our DFT code, B3LYP relaxation (100 atoms, 2 k-points, 10 steps): 3.8 h on 32 vCPUs (AMD EPYC)"}, {"method": "HSE06", "program": "our DFT code", "values": {"volume": 25.39, "a": 19.307, "b": 10.367, "c": 12.683}, "vCPU_hours": 308, "longest_run": "Our DFT code, HSE06 relaxation (100 atoms, 2 k-points, 6 steps): 6.4 h on 32 vCPUs (Intel Xeon)"}, {"method": "HSE06+D3", "program": "our DFT code", "values": {"volume": 23.54, "a": 18.796, "b": 10.096, "c": 12.404}, "vCPU_hours": 365, "longest_run": "Our DFT code, HSE06 single point with band energies, unfinished (100 atoms, 4 k-points, bands at 2 k-points): 10 h on 32 vCPUs (Intel Xeon)"}, {"method": "HSEsol", "program": "our DFT code", "values": {"volume": 24.18, "a": 18.964, "b": 10.202, "c": 12.499}, "vCPU_hours": 167, "longest_run": "Our DFT code, HSEsol single point with band energies (100 atoms, 2 k-points, bands at 2 k-points): 2.7 h on 32 vCPUs (Intel Xeon)"}, {"method": "PBE0", "program": "our DFT code", "values": {"volume": 25.33, "a": 19.294, "b": 10.359, "c": 12.674}, "vCPU_hours": 358, "longest_run": "Our DFT code, PBE0 relaxation (100 atoms, 2 k-points, 7 steps): 7.6 h on 32 vCPUs (Intel Xeon)"}, {"method": "r²SCAN0", "program": "our DFT code", "values": {"volume": 25.05, "a": 19.223, "b": 10.312, "c": 12.635}, "vCPU_hours": 198, "longest_run": "Our DFT code, r²SCAN0 relaxation (100 atoms, 2 k-points, 5 steps): 4.8 h on 32 vCPUs (Intel Xeon)"}, {"method": "r²SCANh", "program": "our DFT code", "values": {"volume": 25.11, "a": 19.242, "b": 10.319, "c": 12.648}, "vCPU_hours": 190, "longest_run": "Our DFT code, r²SCANh relaxation (100 atoms, 2 k-points, 5 steps): 3.3 h on 32 vCPUs (Intel Xeon)"}]}, "without_a_value": [{"methods": ["HSE06 in VASP"], "why": "Our set-up doesn't run it."}, {"methods": ["r²SCAN in ABINIT"], "why": "Our set-up doesn't run it."}, {"methods": ["r²SCAN-L in VASP"], "why": "Our set-up doesn't run it."}, {"methods": ["OFR2 in VASP"], "why": "Our set-up doesn't run it."}]}